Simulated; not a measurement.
{"material": "Pm-3m LuMg(111) on Pm-3m NbIr₃(111)", "family": "joints between two conductors", "design": {"substrate": "NbIr3", "film": "LuMg", "fit": 1}, "method": "One abrupt interface between two stoichiometric slabs in vacuum, at 0 K, with the film strained to the substrate. Indices are on the axes of each space group's standard setting. Each crystal was relaxed beforehand in r²SCAN+rVV10 in VASP. The learned potential PET-MAD ranked its faces and endings, and with D3 chose the arrangement, and but for magnetic metals and some other magnets set the film's thinning and inner displacements and each slab's far face, which DFT holds as they are. r²SCAN+rVV10 in our DFT code (PAW, 480 eV, dipole correction) relaxed up to 6 Å on each side of the interface, and the same atoms of each slab alone, for up to three pairs of endings. The values are those of the pair with the highest work of separation less the cost of its two cuts, which is the potential's less what the bare slabs gain in DFT.", "check_against_measurements": {"summary": "The works were compared with published values for 30 pairs. The 6 pairs of solid elements, whose values rest on estimated surface energies, were 0.27 J/m² off (root mean square), but the 24 of a metal on a carbide, nitride or boride, mostly measured as liquid drops and then raised by 28% (the median by which the solid metals' calculated surface energies exceed their liquids' measured surface tensions), were 1.3 J/m² too high on average, and their differences hardly beat predicting none (1.15 against 1.26 J/m²). The work functions of 41 faces, nearly all of elements, were 0.31 eV off, and 0.11 eV too low on average. Works between other compounds, and the distance, are unchecked. About a fifth of the library was added after this comparison: most of its magnets, ordered alloys and semimetals, every crystal of over 24 atoms, and those with Pr, Nd or a noble gas.", "properties": {"work of separation": {"bar": "missed, with an error in a change of 1.18 J/m², against a bar of 0.45 and 1.44 for predicting no change", "least_change_taken_as_resolved": "1.45 J/m²"}, "contact potential": {"bar": "missed, with an error in a change of 0.41 eV, against a bar of 0.30 and 0.82 for predicting no change", "least_change_taken_as_resolved": "0.45 eV"}}}, "known_limit": "Where our DFT code holds a lanthanide's 4f shell in the core, it uses pslibrary's PAW files with an added f projector. That projector was set by agreement with VASP, so a repeat in VASP isn't wholly independent.", "warnings": ["The 4f electrons of Lu are held in the core, as for a trivalent atom, by pslibrary's PAW files with an added f projector that was set by agreement with VASP.", "Nothing tests how far the two crystals would react in time, or whether this interface could be grown. Other faces, endings or oxygen contents can give very different values."], "substrate": {"formula": "NbIr3", "space_group": "Pm-3m", "lattice_lengths_A": [3.888, 3.888, 3.888], "face": "(111)", "cells_in_the_ending": 1, "outer_planes_before_relaxing": "NbIr₃, NbIr₃ at 2.2 Å", "on_the_relaxed_bare_face": "each element's outermost atom lies at a depth of 0.0 Å for Ir and 0.0 Å for Nb", "bare_work_function_eV": 5.35}, "film": {"formula": "LuMg", "space_group": "Pm-3m", "lattice_lengths_A": [3.71, 3.71, 3.71], "face": "(111)", "cells_in_the_ending": 1, "outer_planes_before_relaxing": "Lu, Mg at 1.1 Å, Lu at 2.1 Å", "on_the_relaxed_bare_face": "each element's outermost atom lies at a depth of 0.0 Å for Lu and 0.8 Å for Mg", "note": "The lattice lengths are the unstrained crystal's, and the bare levels the strained film's.", "bare_work_function_eV": 3.12}, "fit": "1 cell of LuMg(111) on 1 of NbIr₃(111), with [1-10] along [10-1], in 26.2 Å² and 36 atoms; the film is strained by +4.8% and +4.8% in the plane and −1.2% along its normal", "values": {"work_of_separation_J_per_m2": 4.16, "shortest_distance_across_A": 2.67, "contact_potential_eV": -2.24}, "standard_errors": {}, "definitions": {"work_of_separation_J_per_m2": "The energy to part the interface into two relaxed slabs, with the film still strained.", "shortest_distance_across_A": "The shortest distance between an atom of the substrate and one of the film.", "contact_potential_eV": "The film's work function less the substrate's, on the bare faces that join."}, "search": ["the learned potential PET-MAD, with D3's dispersion, relaxed 32 placings of 2 pairs of endings, and has a work of separation of 4.22 J/m² for this one", "NbIr₃ ends, before relaxing and in one cell of its face, in NbIr₃, NbIr₃ at 2.2 Å", "LuMg ends, before relaxing and in one cell of its face, in Lu, Mg at 1.1 Å, Lu at 2.1 Å"], "other_endings": ["in the same DFT with LuMg ending in Mg, Lu at 1.1 Å, Mg at 2.1 Å, which ranks 0.25 J/m² behind: contact potential −1.95 eV and work of separation 3.91 J/m², with a bare work function of 3.41 eV for LuMg and Mg–Ir nearest across (its joined cell's furthest atom, of Lu, moved 0.58 Å)"], "bonding": "shortest distance across 2.67 Å (Lu–Ir, the film's atom first); contacts within 1.17 times their covalent radii and 0.7 Å of both atoms' shortest: Lu–Ir 11.5 per nm² at 2.67 Å, Mg–Ir 11.5 per nm² at 2.77 Å, Lu–Nb 3.8 per nm² at 3.64 Å", "structure": {"cell_A": [[5.498, 0.0, 0.0], [-2.749, 4.762, 0.0], [0.0, 0.0, 38.4]], "symbols": "Nb Ir Ir Ir Nb Ir Ir Ir Nb Ir Ir Ir Nb Ir Ir Ir Nb Ir Ir Ir Nb Ir Ir Ir Mg Lu Mg Lu Mg Lu Mg Lu Mg Lu Mg Lu", "substrate_atoms": 24, "positions_from_the_learned_potential_A": [[2.75, 1.59, 7.11], [-1.34, 3.95, 7.13], [0.0, 1.62, 7.13], [1.34, 3.95, 7.13], [-0.0, 3.18, 9.25], [4.12, 0.79, 9.3], [2.75, 3.17, 9.3], [1.38, 0.8, 9.3], [0.0, 0.0, 11.55], [1.37, 2.38, 11.55], [2.75, -0.0, 11.55], [-1.37, 2.38, 11.55], [2.75, 1.59, 13.77], [-1.38, 3.97, 13.79], [-0.0, 1.58, 13.79], [1.38, 3.97, 13.79], [-0.0, 3.18, 16.01], [4.14, 0.78, 16.04], [2.75, 3.19, 16.04], [1.36, 0.79, 16.04], [-2.75, 4.76, 18.35], [1.35, 2.39, 18.23], [0.0, 4.73, 18.23], [-1.35, 2.4, 18.23], [2.74, 4.74, 31.29], [-0.02, 3.15, 30.2], [2.73, 1.56, 29.58], [2.73, 4.74, 28.33], [-0.02, 3.15, 27.17], [2.72, 1.56, 26.23], [2.72, 4.73, 25.17], [-0.03, 3.15, 23.88], [2.72, 1.56, 23.28], [2.73, 4.75, 21.97], [-0.0, 3.17, 20.54], [2.75, 1.59, 20.37]], "relaxed_positions_A": [[2.75, 1.59, 7.11], [-1.34, 3.95, 7.13], [0.0, 1.62, 7.13], [1.34, 3.95, 7.13], [-0.0, 3.18, 9.25], [4.12, 0.79, 9.3], [2.75, 3.17, 9.3], [1.38, 0.8, 9.3], [0.0, 0.0, 11.55], [1.37, 2.38, 11.55], [2.75, 0.0, 11.55], [-1.37, 2.38, 11.55], [2.75, 1.59, 13.77], [-1.37, 3.96, 13.8], [0.0, 1.59, 13.8], [1.38, 3.97, 13.8], [0.0, 3.17, 16.06], [4.13, 0.79, 16.04], [2.75, 3.19, 16.04], [1.36, 0.78, 16.04], [-2.74, 4.76, 18.31], [1.36, 2.39, 18.25], [0.0, 4.74, 18.25], [-1.35, 2.39, 18.25], [2.76, 4.74, 31.35], [0.0, 3.15, 30.26], [2.75, 1.56, 29.64], [2.75, 4.74, 28.39], [-0.0, 3.15, 27.23], [2.74, 1.57, 26.29], [2.74, 4.74, 25.23], [-0.02, 3.16, 23.92], [2.73, 1.57, 23.32], [2.74, 4.75, 21.95], [-0.0, 3.17, 20.53], [2.75, 1.59, 20.38]], "largest_force_eV_per_A": 0.014}, "run_times": ["structure search with the learned potential PET-MAD and D3 (36 atoms): 131 s on 16 vCPUs (AMD EPYC).", "r²SCAN+rVV10 relaxation of a slab in our DFT code, 4 runs (12 to 36 atoms): 25 to 247 s each on 16 vCPUs (AMD EPYC).", "r²SCAN+rVV10 single point of a slab in our DFT code, 4 runs (12 to 36 atoms): 30 to 195 s each on 16 vCPUs (AMD EPYC).", "r²SCAN+rVV10 relaxation of a slab in our DFT code (24 atoms): 50 s on 16 vCPUs (AMD EPYC).", "r²SCAN+rVV10 single point of a slab in our DFT code (24 atoms): 32 s on 16 vCPUs (AMD EPYC)."]}